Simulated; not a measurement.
{"formula": "Sr2SiO4", "space_group": "P2_1/m", "property": "band gap", "method": {"name": "HSE06, without phonons or spin–orbit coupling, but for the values that name the coupling", "program": "dft", "known_error": "In our tests on crystals other than halides to which it gave 4 to 6 eV, HSE06 missed 14 measured band gaps by 0.4 eV on average, nearly always too narrow, and 28 edges of absorption by as much, either way."}, "notes": ["Coordinates of k are in the reciprocal axes of the conventional cell."], "caution": "The crystal's structure or ground state is in some doubt; see the notes after the results.", "structure": {"cell": {"a": 5.193, "b": 5.738, "c": 6.986, "beta": 105.86}, "sites": [["Sr", "2e", 0.1115, 0.25, 0.1089], ["Sr", "2e", 0.7939, 0.25, 0.502], ["Si", "2e", 0.3655, 0.25, 0.7322], ["O", "2e", 0.3041, 0.25, 0.4838], ["O", "2e", 0.687, 0.25, 0.8239], ["O", "4f", 0.2063, 0.0237, 0.784]], "relaxed_in": "r²SCAN", "starting_structure": "a calculated one from the Alexandria database"}, "values": {"band_gap_eV": 5.92, "gap_type": "indirect", "valence_top_at": "zone-boundary point k = (0.5, 0, 0)", "conduction_bottom_at": "Γ", "least_direct_gap_eV": 6.25, "least_direct_gap_at": "Γ", "band_gap_with_spin_orbit_eV": 5.92}, "ground_state": {"method": "r²SCAN", "program": "dft", "energy_above_hull_meV_per_atom": 97, "band_gap_eV": 4.99, "magnetic_order": "none"}, "notes_on_the_results": {"notes": ["Spin–orbit coupling doesn't change the gap in r²SCAN on this structure, and so is taken not to change HSE06's.", "The remaining notes are on the crystal's structure and ground state.", "The crystal lies 97 meV per atom above another structure of this formula, one from the Materials Project in space group P2_1/c."]}, "run_times": {"this_property": ["HSE06 single point with band energies (14 atoms, 24 k-points, bands at 4 k-points): 11 s on 16 vCPUs (AMD EPYC).", "r²SCAN+SOC single point with band energies (14 atoms, 48 k-points, with a search for the band edges over many further k-points): 11 s on 16 vCPUs (AMD EPYC).", "Together these used 5.9 vCPU-minutes.", "Of these, the runs added for a study of the band edges with spin–orbit coupling (methods run: r²SCAN+SOC) used 2.9 vCPU-minutes.", "A calculation may also rest on runs that weren't added for it."]}}